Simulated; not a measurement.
{"formula": "Pb3Ga3SbSi2O14", "space_group": "P321", "property": "infrared spectrum", "method": {"name": "r²SCAN, from the harmonic vibrations at Γ and the Born charges", "program": "dft", "known_error": "In our tests of r²SCAN on 200 measured infrared and Raman lines of 41 crystals, half of the frequencies were within 1.6% and nine in ten within 7%, soft ones worst, but no intensity was compared with a measurement."}, "notes": ["By symmetry, the optical modes are 10A1, seen in Raman spectra alone; 12A2, seen in infrared spectra alone; and 22E, seen in both Raman and infrared spectra.", "Only a few kinds of bond are examined in naming a mode's motion, so it may also stretch others.", "The lines are at their harmonic, transverse frequencies, and a negative one is imaginary. Stability away from Γ wasn't calculated. Intensities are areas, averaged over directions and for a mole of the formula as it's written. A relative one has the largest as 100, and is null where symmetry forbids the line. Brackets give the direction of the field that is absorbed. Only the main shares of the kinetic energy are given.", "The values leave out spin–orbit coupling.", "The remaining notes are on the crystal's structure and ground state.", "The gap in r²SCAN is typically 20 to 30% too narrow, by our tests.", "With spin–orbit coupling a gap in r²SCAN is usually too narrow, so it needn't be nearer the real one than the gap without."], "caution": "Some of these results are doubtful; see the notes after them.", "structure": {"cell": {"a": 8.362, "c": 5.095}, "sites": [["Pb", "3e", 0.4248, 0, 0], ["Ga", "3f", 0.7469, 0, 0.5], ["Sb", "1a", 0, 0, 0], ["Si", "2d", "1/3", "2/3", 0.4724], ["O", "2d", "1/3", "2/3", 0.7867], ["O", "6g", 0.0938, 0.2198, 0.7706], ["O", "6g", 0.173, 0.7013, 0.3426]], "relaxed_in": "r²SCAN", "starting_structure": "a calculated one from the Materials Cloud three-dimensional crystals database, as copied in the data set Massive Atomic Diversity"}, "values": {"infrared_active_lines": 34, "strongest_line_cm-1": 882, "its_intensity_km_per_mol": 2193, "total_intensity_km_per_mol": 16646, "highest_polar_longitudinal_frequency_cm-1": 1006, "lines": [{"frequency_cm-1": -13, "symmetry": "E (⊥ c)", "relative_intensity": 18, "raman_active": true, "kinetic_energy": "Pb 77%, O 15%"}, {"frequency_cm-1": 42, "symmetry": "A2 (∥ c)", "relative_intensity": 4, "raman_active": false, "kinetic_energy": "O 66%, Pb 25%"}, {"frequency_cm-1": 62, "symmetry": "E (⊥ c)", "relative_intensity": 1, "raman_active": true, "kinetic_energy": "Pb 91%"}, {"frequency_cm-1": 71, "symmetry": "A1", "relative_intensity": null, "raman_active": true, "kinetic_energy": "Pb 96%"}, {"frequency_cm-1": 86, "symmetry": "A2 (∥ c)", "relative_intensity": 5, "raman_active": false, "kinetic_energy": "Pb 60%, O 20%, Sb 17%"}, {"frequency_cm-1": 92, "symmetry": "E (⊥ c)", "relative_intensity": 25, "raman_active": true, "kinetic_energy": "Pb 63%, O 18%"}, {"frequency_cm-1": 94, "symmetry": "A2 (∥ c)", "relative_intensity": 0, "raman_active": false, "kinetic_energy": "Pb 46%, O 24%, Ga 17%"}, {"frequency_cm-1": 115, "symmetry": "E (⊥ c)", "relative_intensity": 3, "raman_active": true, "kinetic_energy": "O 46%, Ga 43%"}, {"frequency_cm-1": 135, "symmetry": "E (⊥ c)", "relative_intensity": 3, "raman_active": true, "kinetic_energy": "O 54%, Sb 25%"}, {"frequency_cm-1": 145, "symmetry": "A2 (∥ c)", "relative_intensity": 0, "raman_active": false, "kinetic_energy": "O 70%, Ga 16%"}, {"frequency_cm-1": 153, "symmetry": "E (⊥ c)", "relative_intensity": 28, "raman_active": true, "kinetic_energy": "O 59%, Ga 23%"}, {"frequency_cm-1": 170, "symmetry": "E (⊥ c)", "relative_intensity": 6, "raman_active": true, "kinetic_energy": "O 62%, Ga 21%, Si 15%"}, {"frequency_cm-1": 171, "symmetry": "A1", "relative_intensity": null, "raman_active": true, "kinetic_energy": "O 74%, Ga 24%", "motion": "turns SiO₄ groups"}, {"frequency_cm-1": 197, "symmetry": "A1", "relative_intensity": null, "raman_active": true, "kinetic_energy": "O 69%, Si 24%", "motion": "shifts SiO₄ groups"}, {"frequency_cm-1": 219, "symmetry": "A2 (∥ c)", "relative_intensity": 22, "raman_active": false, "kinetic_energy": "O 62%, Ga 17%"}, {"frequency_cm-1": 221, "symmetry": "A1", "relative_intensity": null, "raman_active": true, "kinetic_energy": "O 55%, Ga 34%"}, {"frequency_cm-1": 226, "symmetry": "E (⊥ c)", "relative_intensity": 6, "raman_active": true, "kinetic_energy": "Ga 56%, O 41%"}, {"frequency_cm-1": 237, "symmetry": "A2 (∥ c)", "relative_intensity": 12, "raman_active": false, "kinetic_energy": "Ga 64%, O 19%"}, {"frequency_cm-1": 253, "symmetry": "E (⊥ c)", "relative_intensity": 0, "raman_active": true, "kinetic_energy": "O 61%, Ga 28%"}, {"frequency_cm-1": 259, "symmetry": "E (⊥ c)", "relative_intensity": 36, "raman_active": true, "kinetic_energy": "O 82%, Ga 15%"}, {"frequency_cm-1": 300, "symmetry": "E (⊥ c)", "relative_intensity": 7, "raman_active": true, "kinetic_energy": "O 71%, Sb 20%"}, {"frequency_cm-1": 311, "symmetry": "E (⊥ c)", "relative_intensity": 9, "raman_active": true, "kinetic_energy": "O 84%"}, {"frequency_cm-1": 322, "symmetry": "A2 (∥ c)", "relative_intensity": 5, "raman_active": false, "kinetic_energy": "Sb 47%, Ga 29%, O 22%"}, {"frequency_cm-1": 323, "symmetry": "A1", "relative_intensity": null, "raman_active": true, "kinetic_energy": "O 70%, Ga 28%"}, {"frequency_cm-1": 425, "symmetry": "E (⊥ c)", "relative_intensity": 76, "raman_active": true, "kinetic_energy": "O 87%", "motion": "bends SiO₄ groups"}, {"frequency_cm-1": 435, "symmetry": "E (⊥ c)", "relative_intensity": 4, "raman_active": true, "kinetic_energy": "O 96%", "motion": "bends SiO₄ groups"}, {"frequency_cm-1": 480, "symmetry": "E (⊥ c)", "relative_intensity": 0, "raman_active": true, "kinetic_energy": "O 93%"}, {"frequency_cm-1": 507, "symmetry": "E (⊥ c)", "relative_intensity": 37, "raman_active": true, "kinetic_energy": "O 65%, Si 22%"}, {"frequency_cm-1": 511, "symmetry": "A2 (∥ c)", "relative_intensity": 20, "raman_active": false, "kinetic_energy": "O 82%"}, {"frequency_cm-1": 527, "symmetry": "E (⊥ c)", "relative_intensity": 17, "raman_active": true, "kinetic_energy": "O 54%, Si 32%"}, {"frequency_cm-1": 536, "symmetry": "A1", "relative_intensity": null, "raman_active": true, "kinetic_energy": "O 99%"}, {"frequency_cm-1": 564, "symmetry": "A2 (∥ c)", "relative_intensity": 64, "raman_active": false, "kinetic_energy": "O 74%, Si 19%", "motion": "bends SiO₄ groups"}, {"frequency_cm-1": 573, "symmetry": "E (⊥ c)", "relative_intensity": 13, "raman_active": true, "kinetic_energy": "O 69%, Si 16%"}, {"frequency_cm-1": 577, "symmetry": "A1", "relative_intensity": null, "raman_active": true, "kinetic_energy": "O 78%, Si 19%", "motion": "bends SiO₄ groups"}, {"frequency_cm-1": 657, "symmetry": "E (⊥ c)", "relative_intensity": 64, "raman_active": true, "kinetic_energy": "O 92%", "motion": "stretches Ga–O"}, {"frequency_cm-1": 672, "symmetry": "A2 (∥ c)", "relative_intensity": 52, "raman_active": false, "kinetic_energy": "O 89%", "motion": "stretches Ga–O"}, {"frequency_cm-1": 717, "symmetry": "E (⊥ c)", "relative_intensity": 5, "raman_active": true, "kinetic_energy": "O 92%", "motion": "stretches Ga–O"}, {"frequency_cm-1": 749, "symmetry": "A1", "relative_intensity": null, "raman_active": true, "kinetic_energy": "O 98%", "motion": "stretches Ga–O"}, {"frequency_cm-1": 882, "symmetry": "E (⊥ c)", "relative_intensity": 100, "raman_active": true, "kinetic_energy": "O 66%, Si 34%", "motion": "stretches Si–O antisymmetrically"}, {"frequency_cm-1": 894, "symmetry": "A2 (∥ c)", "relative_intensity": 9, "raman_active": false, "kinetic_energy": "O 96%", "motion": "stretches Si–O symmetrically"}, {"frequency_cm-1": 897, "symmetry": "A1", "relative_intensity": null, "raman_active": true, "kinetic_energy": "O 96%", "motion": "stretches Si–O symmetrically"}, {"frequency_cm-1": 928, "symmetry": "E (⊥ c)", "relative_intensity": 34, "raman_active": true, "kinetic_energy": "O 69%, Si 31%", "motion": "stretches Si–O antisymmetrically"}, {"frequency_cm-1": 958, "symmetry": "A2 (∥ c)", "relative_intensity": 73, "raman_active": false, "kinetic_energy": "O 57%, Si 43%", "motion": "stretches Si–O antisymmetrically"}, {"frequency_cm-1": 980, "symmetry": "A1", "relative_intensity": null, "raman_active": true, "kinetic_energy": "O 60%, Si 40%", "motion": "stretches Si–O antisymmetrically"}]}, "ground_state": {"method": "r²SCAN", "program": "dft", "energy_above_hull_meV_per_atom": 0, "magnetic_order": "none"}, "notes_on_the_results": {"notes": ["The Born charges, as means over directions and each element's atoms, are 3.34 for Pb, 3.13 for Ga, 4.44 for Sb, 3.13 for Si and −2.15 for O. A line's dipole needn't follow from the mean Born charges, since their principal values run from −2.70 to −1.36 for O.", "The lowest vibration at Γ, at 13i cm⁻¹, is too near zero to tell whether the crystal would distort."]}, "run_times": {"this_property": ["r²SCAN DFPT Γ-point phonons, permittivity and Born charges with their ground state (23 atoms, 36 k-points, further k-points of its own for the field's response): 59 s on 16 vCPUs (AMD EPYC)."]}}